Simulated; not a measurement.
{"formula": "SrPdSn2", "space_group": "Cmcm", "property": "Bader charges", "method": {"name": "r²SCAN, with Bader's analysis of the density", "program": "our DFT code", "known_error": "In our tests on over 100 crystals, our DFT code's and VASP's mean charges of an element differed by 0.01 e in the median, and by about 0.3 e at most, in perchlorates, where our DFT code's match a calculation with all the electrons."}, "notes": ["Sites are numbered by element in the order of the structure's list, and are given only where an element's atoms differ by 0.05 e or more.", "A Bader charge is not an oxidation state: in a salt it's usually smaller, and in an alloy it also counts how the atoms share the space.", "Our own script averages the atoms' charges, and gives any maximum of the density on a bond between two like atoms of a non-metal or metalloid to those atoms.", "Electrons between the atoms, as in an electride, count as an atom's unless the density has a maximum there.", "The values leave out spin–orbit coupling."], "caution": "The crystal's structure or ground state is in some doubt; see the notes after the results.", "structure": {"cell": {"a": 4.663, "b": 19.724, "c": 4.574}, "sites": [["Sr", "4c", 0, 0.1093, 0.25], ["Pd", "4c", 0, 0.3232, 0.25], ["Sn", "4c", 0, 0.4572, 0.25], ["Sn", "4c", 0, 0.7501, 0.25]], "relaxed_in": "r²SCAN", "starting_structure": "a calculated one from the Alexandria database"}, "values": {"mean_charges_e": {"Sr": 1.41, "Pd": -0.98, "Sn": -0.21}, "charges_of_unlike_sites_e": {"Sn1": -0.59, "Sn2": 0.16}, "mean_basin_volumes_Å3": {"Sr": 20.5, "Pd": 24.8, "Sn": 30.0}}, "ground_state": {"method": "r²SCAN", "program": "our DFT code", "energy_above_hull_meV_per_atom": 0, "magnetic_order": "none"}, "notes_on_the_results": {"notes": ["The remaining notes are on the crystal's structure and ground state.", "Learned potentials relaxed some other structures of this formula and put them higher, and DFT didn't calculate them, so one may still be lower."]}, "run_times": {"this_property": ["Our DFT code, r²SCAN single point with Bader charges (8 atoms, 432 k-points): 34 s on 4 vCPUs (AMD EPYC)."]}}